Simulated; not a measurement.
{"formula": "Au2HfAl", "space_group": "Fm-3m", "property": "relaxed structure and ground state", "method": {"name": "rVV10", "program": "VASP 6.6.1", "in_general": "The crystal is relaxed with density functional theory in VASP, a plane-wave PAW code, using rVV10, a nonlocal van der Waals functional, with spin. DFT starts from a learned potential's guess (PET-MAD or PET-OMat) where that lies near the starting structure, and from the starting structure too where the guess goes far. A few collinear magnetic orders are tried wherever a moment survives, and the relaxation keeps the starting symmetry unless such an order lowers it. All this is at 0 K, for perfectly ordered crystals, without zero-point energy, spin–orbit coupling or a Hubbard U. VASP gives the energies, forces and stresses, and our own optimiser moves the atoms and the cell, with the stress corrected for the finite cutoff."}, "values": {"volume_Å3_per_atom": 18.5, "density_g_per_cm3": 13.45, "formation_energy_eV_per_atom": -0.463, "band_gap_eV": 0.0, "magnetic_order": "none"}, "structure": {"cell": {"a": 6.664}, "sites": [["Au", "8c", 0.25, 0.25, 0.25], ["Hf", "4a", 0, 0, 0], ["Al", "4b", 0.5, 0.5, 0.5]], "relaxed_in": "rVV10", "starting_structure": "a calculated one from the Materials Project", "before_relaxation": {"space_group": "Fm-3m", "cell": {"a": 6.624}, "sites": [["Au", "8c", 0.25, 0.25, 0.25], ["Hf", "4a", 0, 0, 0], ["Al", "4b", 0.5, 0.5, 0.5]]}}, "notes_on_the_results": {"notes": ["Relaxed Au₂HfAl: space group Fm-3m, 4 atoms in the primitive cell, 18.50 Å³ per atom, 13.45 g/cm³", "Neighbours: Au has 4 Al at 2.89 Å, 4 Hf at 2.89 Å and 6 Au at 3.33 Å. Hf has 8 Au at 2.89 Å and 6 Al at 3.33 Å. Al has 8 Au at 2.89 Å and 6 Hf at 3.33 Å.", "Formation energy: −0.463 eV per atom, from fcc Au (space group Fm-3m), hcp Hf (space group P6_3/mmc) and fcc Al (space group Fm-3m).", "Magnetism: no moments. No lower state came from starting with parallel spins.", "Band gap (rVV10): none, so it is a metal. The density of states at the Fermi level, averaged over about 0.1 eV, is 0.33 per eV per atom."]}, "run_times": {"this_calculation": ["VASP, rVV10 single point, 3 runs (4 atoms, light settings): from 15 s (7×7×7 k-mesh) to 39 s (7×7×7 k-mesh, spin-polarised) on 16 vCPUs, summing to 86 s.", "The learned potential PET-OMat, finite-difference Hessian to precondition DFT's relaxation, 2 runs (4 atoms): 12 to 15 s each on 4 vCPUs (AMD EPYC).", "VASP, rVV10 relaxation, 2 runs (4 atoms, 3 steps): 46 s (7×7×7 k-mesh) and 2.3 min (12×12×12 k-mesh) on 16 vCPUs (AMD EPYC).", "VASP, rVV10 single point with band energies (4 atoms, 9×9×9 k-mesh, bands at 68 k-points): 35 s on 16 vCPUs (AMD EPYC).", "Together these used 83 vCPU-minutes."]}}